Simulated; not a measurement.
{"formula": "NaBiMnCl6", "space_group": "P-31c", "property": "refractive index and optical absorption", "method": {"name": "r²SCAN+U+rVV10 by independent particles, moved to HSE06's gap, without excitons, local fields, phonons or spin–orbit coupling", "program": "dft", "known_error": "We have no test on magnets, and in our tests on 54 other crystals with direct gaps over 1.2 eV, it missed the refractive index measured below the gap by 3% on average."}, "notes": ["In a magnet one shift for all transitions is crude, and those within an ion's own shell, which colour many such crystals, are missing. If p, d or f levels of Bi form a band edge, spin–orbit coupling mixes them, which can shrink the spread between polarisations.", "Spin–orbit coupling, which is left out, narrows the band gap by an estimated 0.90 eV, and may move the onsets by as much.", "The onsets share the error of HSE06's gap. In our tests on 44 magnetic insulators of 3d metals, HSE06 missed the measured gap, mostly an edge of absorption, by 0.7 eV on average, and was usually too wide.", "The remaining notes are on the crystal's structure and ground state.", "In our tests on five chlorides and bromides, the gap in r²SCAN with a U was up to 1.5 eV too narrow.", "With spin–orbit coupling a gap in r²SCAN+U+rVV10 is usually too narrow, so it needn't be nearer the real one than the gap without.", "r²SCAN+U+rVV10 can choose the wrong magnetic order, or give one to a crystal that really has none."], "caution": "The crystal's structure or ground state is in some doubt; see the notes after the results.", "structure": {"cell": {"a": 6.705, "c": 12.001}, "sites": [["Na", "2b", 0, 0, 0], ["Bi", "2c", "1/3", "2/3", 0.25], ["Mn", "2d", "2/3", "1/3", 0.25], ["Cl", "12i", 0.0203, 0.3602, 0.6277]], "relaxed_in": "r²SCAN+U+rVV10 (U = 1.7 eV on Mn)", "starting_structure": "a calculated one from the Alexandria database"}, "values": {"refractive_index_at_long_wavelengths": 1.9, "electronic_permittivity": 3.62, "refractive_index_at_589_nm": 1.96, "refractive_index_at_589_nm_by_polarisation": {"across c": 1.98, "along c": 1.91}, "birefringence_at_long_wavelengths": 0.057, "birefringence_at_589_nm": 0.064, "abbe_number": 24, "onset_of_direct_absorption_at_1_per_μm_eV": 4.7, "onset_above_band_gap_eV": 0.01, "onset_of_direct_absorption_at_10_per_μm_eV": 4.98, "direct_absorption_at_589_nm_per_μm": 0, "efficiency_of_an_ideal_solar_cell_0.5_μm_thick_by_direct_absorption_percent": 0.0}, "ground_state": {"method": "r²SCAN+U+rVV10", "program": "dft", "energy_above_hull_meV_per_atom": 0, "magnetic_order": "antiferromagnetic", "kind_of_order_is_decided_in_this_method": false}, "notes_on_the_results": {"notes": ["Every transition is moved up by 0.72 eV, which makes the least direct gap 4.70 eV, as in HSE06. That is also its band gap, to within 0.02 eV.", "The transition across r²SCAN+U+rVV10's least direct gap, at Γ, is allowed: its Kane energy 2|p|²/m is 1.04 eV, as a mean over polarisations (1.6 across c and 0.00 along c). That is summed over the 2 transitions within about 0.03 eV of the lowest.", "Some polarisation reaches 1 per μm at 4.70 eV, and at 4.86 eV all of them do, a spread of 0.16 eV. By axis, it is first reached at 4.70 eV across c and 4.86 eV along c.", "Up to 12 eV, the mean ε₂, smoothed by 0.1 eV, has peaks of 6.9 at 5.7 eV and 6.7 at 6.8 eV.", "The remaining notes are on the crystal's structure and ground state.", "The magnetic order is undecided, since the lowest states are too close to rank with confidence.", "The gap depends on the order: in r²SCAN+U+rVV10 and on the same k-points, another state, with a net moment of 5.0 μB per formula unit, has a gap that is 0.06 eV narrower."]}, "run_times": {"this_property": ["HSE06 single point with band energies (18 atoms, 18 k-points, bands at 5 k-points, spin-polarised): 2.0 min on 16 vCPUs (Intel Xeon).", "r²SCAN+U+rVV10 single point with independent-particle optics (18 atoms, 108 k-points, 176 bands, k·p interpolation between the k-points, spin-polarised): 1.8 min on 16 vCPUs (Intel Xeon).", "r²SCAN+U+rVV10 single point with independent-particle optics (18 atoms, 108 k-points, 1 k-point for the optics, 52 empty bands, spin-polarised): 78 s on 16 vCPUs (Intel Xeon).", "Together these used 82 vCPU-minutes."]}}